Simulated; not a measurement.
{"formula": "LiSeF5", "space_group": "Cc", "property": "Bader charges", "method": {"name": "r²SCAN, with Bader's analysis of the density", "program": "our DFT code", "known_error": "In our tests on over 100 crystals, our DFT code's and VASP's mean charges of an element differed by 0.01 e in the median, and by about 0.3 e at most, in perchlorates, where our DFT code's match a calculation with all the electrons."}, "notes": ["Sites are numbered by element in the order of the structure's list, and are given only where an element's atoms differ by 0.05 e or more.", "A Bader charge is not an oxidation state: in a salt it's usually smaller, and in an alloy it also counts how the atoms share the space.", "Our own script averages the atoms' charges, and gives any maximum of the density on a bond between two like atoms of a non-metal or metalloid to those atoms.", "The remaining notes are on the crystal's structure and ground state.", "The gap of a halide in r²SCAN is typically 25 to 35% too narrow, by our tests."], "caution": "The crystal's structure or ground state is in some doubt; see the notes after the results.", "values": {"mean_charges_e": {"Li": 0.92, "Se": 2.46, "F": -0.68}, "charges_of_unlike_sites_e": {"F1": -0.69, "F2": -0.7, "F3": -0.7, "F4": -0.69, "F5": -0.6}, "mean_basin_volumes_Å3": {"Li": 3.1, "Se": 12.5, "F": 16.2}}, "structure": {"cell": {"a": 8.837, "b": 6.774, "c": 7.077, "beta": 112.14}, "sites": [["Li", "4a", 0, 0.156, 0], ["Se", "4a", 0.224, 0.2759, 0.724], ["F", "4a", 0.0928, 0.3332, 0.8723], ["F", "4a", 0.1459, 0.0149, 0.6926], ["F", "4a", 0.3274, 0.4807, 0.3039], ["F", "4a", 0.3883, 0.2027, 0.6329], ["F", "4a", 0.3586, 0.1935, 0.9544]], "relaxed_in": "r²SCAN", "starting_structure": "a calculated one from the Alexandria database"}, "ground_state": {"method": "r²SCAN", "program": "our DFT code", "energy_above_hull_meV_per_atom": 14, "magnetic_order": "none"}, "notes_on_the_results": {"notes": ["The remaining notes are on the crystal's structure and ground state.", "The crystal's relaxation moved far from the starting structure."]}, "run_times": {"this_property": ["Our DFT code, r²SCAN single point with Bader charges (14 atoms, 192 k-points): 17 s on 4 vCPUs (AMD EPYC)."]}}